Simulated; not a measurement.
{"formula": "Sc2Rh5Ir", "space_group": "Pbam", "property": "Bader charges", "method": {"name": "r²SCAN, with Bader's analysis of the density", "program": "our DFT code", "known_error": "In our tests on over 100 crystals, our DFT code's and VASP's mean charges of an element differed by 0.01 e in the median, and by about 0.3 e at most, in perchlorates, where our DFT code's match a calculation with all the electrons."}, "notes": ["A Bader charge is not an oxidation state: in a salt it's usually smaller, and in an alloy it also counts how the atoms share the space.", "Our own script averages the atoms' charges, and gives any maximum of the density on a bond between two like atoms of a non-metal or metalloid to those atoms.", "Electrons between the atoms, as in an electride, count as an atom's unless the density has a maximum there.", "The values leave out spin–orbit coupling."], "structure": {"cell": {"a": 5.51, "b": 11.025, "c": 3.907}, "sites": [["Sc", "4g", 0.2431, 0.1277, 0], ["Rh", "2b", 0, 0, 0.5], ["Rh", "4g", 0.2447, 0.378, 0], ["Rh", "4h", 0.0041, 0.7479, 0.5], ["Ir", "2d", 0, 0.5, 0.5]], "relaxed_in": "r²SCAN", "starting_structure": "a calculated one from the Alexandria database"}, "values": {"mean_charges_e": {"Sc": 1.62, "Rh": -0.5, "Ir": -0.72}, "mean_basin_volumes_Å3": {"Sc": 9.1, "Rh": 16.4, "Ir": 18.3}}, "ground_state": {"method": "r²SCAN", "program": "our DFT code", "energy_above_hull_meV_per_atom": 0, "magnetic_order": "none"}, "run_times": {"this_property": ["Our DFT code, r²SCAN single point with Bader charges (16 atoms, 378 k-points): 21 s on 16 vCPUs (AMD EPYC)."]}}